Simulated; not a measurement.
{"title": "On amorphous SiO₂ with 1.4 free OH per nm², BBr₃ hands one Br to one Si atom, while the rest of it bonds to an O atom", "sort": "barrier of a ligand's transfer to an oxide", "process": "A model of a step in thermal atomic layer etching. Materials and reagents are varied systematically, so this pair needn't be a known or workable etch.", "equation": "O* + BBr₃ → O–BBr₂* + Br*", "notation": "A star marks what is bound to the surface. Each gas is the one written molecule, though some would condense or form dimers, as those of Al and Ga do strongly.", "surface": "amorphous SiO₂ with 1.4 free OH per nm². The reacting atom is one of the top Si atoms, chosen for its low coordination. It starts with 4 O as neighbours. Only paths that hand the ligand to that atom were searched.", "series": [{"series": "On oxides, BBr₃ hands one Br to a metal atom, while the rest of it bonds to an O atom", "what_changes": "the surface", "here": "amorphous SiO₂ with 1.4 free OH per nm²"}], "method": {"slab": "The slab was cut from a glass that the learned potential PET-MAD-S 1.6 quenched from the melt, and that r²SCAN+rVV10 relaxed to zero stress. Its lower part is held, and the cut bonds there are capped with H or OH. That potential chose which silanols to condense, and annealed the top, and r²SCAN+rVV10 then chose among several forms. For this record DFT relaxed all but the 34 held atoms of the slab's 95 (Si₂₉H₈O₅₈), in a periodic cell of 12.05 by 12.04 Å at 91° (1.45 nm²) that is 25 Å high.", "dft": "Plane-wave PAW DFT, with a cutoff of 540 eV (around which the plane waves fade out), the Γ point alone, Gaussian smearing of 0.02 eV and a dipole correction. Each gas is one molecule in a box, at the same cutoff. Structures were converged on r²SCAN+rVV10's own forces, to 0.03 eV/Å unless a doubt says otherwise, by our optimiser, in which a learned potential only chooses the next point. Each energy is then a single point with a search for lower electronic states, magnetic ones included. The values in HSE06-D3(BJ), rev-vdW-DF2, RPBE and ωB97M-V are such single points on r²SCAN+rVV10's structures, and not those methods' own minima or saddles. RPBE has no dispersion term, so can put a state that dispersion binds, as it does a large adsorbed molecule, far too high.", "search": "Paths were searched with the potential PET-MAD (PET-MAD-S 1.6, learned from r²SCAN without spin), with D3(BJ) added. From 12 choices of reacting atoms it relaxed 224 poses with the bonds half made, tried to climb from 32 of them to saddles, and drove the bonds from 20 other starts, and found 19 paths, repeats included. The choices were of these sorts: B goes to a terminal O of the same Si atom; B goes to a bridging O of the same Si atom. 2 of the lowest paths were then tried in DFT. Each saddle has a negative curvature in DFT, and was followed down on both sides. A lower path, or another reaction altogether, may exist. Any barrier between the gas and the path's start wasn't searched for in DFT. The chosen path began with the reagent's centre already on the anion, so DFT also sought the way there, by drawing that bond apart. The given path starts with the steps that it found. DFT relaxed the adsorbed complex from a given start, which was adapted from a like gas's structure on this face.", "zero_point_terms": "They are harmonic, from the vibrations of 11 atoms at and around the reacting bonds, with all the others held.", "warnings": "The optimiser's points go through the program's interface for dynamics, which can warn of a trajectory's energy whenever the search jumps to an unrelated structure. A real change of electronic state at a given structure shows against its single point, and is then listed as a doubt."}, "known_errors": ["This sort of step hasn't been checked against measurements on surfaces.", "A search with twice the effort and another seed led DFT to a highest saddle or a product over 0.1 eV lower in 8 of 28 repeated cases (by up to 1.19 eV), and to another sort of outcome in 3. On bare oxides alone, it found a lower one in 4 of 7. A finer k-mesh changed 14 cases' energies by 0.003 eV on average (0.4% of their mean size), and by at most 0.01.", "Molecules and crystals passed our check of the changes between like cases, against measured or tabulated enthalpies, which include the vibrations that these energies lack. r²SCAN+rVV10's mean errors, with their shares of the enthalpies' mean size, were 0.17 eV (5%) for 19 sublimations of halides, 0.10 eV (9%) for 13 gaseous dimers and adducts, 0.31 eV (33%) for 9 gas reactions that each exchange two to four F for Cl (half of it from InF₃ alone) and 0.33 eV (35%) for 4 reactions that form gaseous acetylacetonates. In the first two groups its values mostly lie above the enthalpies. On r²SCAN+rVV10's structures the four shares were 4, 8, 50 and 52% in HSE06-D3(BJ); 11, 10, 39 and 46% in rev-vdW-DF2; 43, 42, 41 and 53% in RPBE; 4, 5, 35 and 24% in ωB97M-V.", "Energies are electronic ones, extrapolated to no smearing, with no zero-point, thermal or entropy terms and no spin–orbit coupling. They hold for this slab and coverage, and the slab's size wasn't varied for this case.", "Products in which the halogen has also taken the site of one of the surface's O weren't sought, so the series leave out the few that turned up. "], "doubts": ["This is one patch of 1.5 nm² of one glass, whose sites differ from each other and from other patches'. It has strained small rings, and hollows about 5 Å deep. Its two silanols are a vicinal pair, with no hydrogen bond. One top Si is strongly flattened, and may be unusually reactive.", "The reacting Si is in a strained three-membered ring, so it's probably more reactive than most of a silica surface.", "Some of these results are doubtful; see the notes after them."], "reacting_bonds": {"site_and_mechanism": "B goes to a bridging O of the same Si atom", "bonds_to_form": ["Br97–Si79", "B96–O80"], "bonds_to_break": ["B96–Br97"], "bonds_free_to_break_or_stay": ["O80–Si79"]}, "outcome": "Two saddles were found on the path.", "values": [{"quantity": "barrier", "definition": "The energy of saddle 1 less that of the adsorbed complex. It's the path's largest rise from a minimum to a later saddle. The path itself starts 0.37 eV above the latter, and no barrier between those two was calculated. Each method takes its own largest such value, among the sound states that it calculated, so in RPBE it's from intermediate 1 to saddle 2.", "eV": {"r²SCAN+rVV10": 0.49, "HSE06-D3(BJ)": 0.57, "rev-vdW-DF2": 0.42, "RPBE": 0.29, "ωB97M-V": 0.55}, "agreement": "The slab's 4 methods with dispersion span 0.15 eV, or 31% of r²SCAN+rVV10's value.", "zero_point_term_to_add_eV": {"r²SCAN+rVV10": -0.04}}, {"quantity": "saddle's energy from the gas", "definition": "The energy of saddle 1 less that of the reactants apart. It's negative where the saddle lies below the gas's level. Each method takes its own largest such value, among the sound states that it calculated, so in RPBE it's from the reactants apart to saddle 2.", "eV": {"r²SCAN+rVV10": -0.23, "HSE06-D3(BJ)": -0.29, "rev-vdW-DF2": -0.13, "RPBE": 0.72, "ωB97M-V": -0.28}, "agreement": "The slab's 4 methods with dispersion agree on the sign, and span 0.16 eV, or 70% of r²SCAN+rVV10's value. RPBE, without dispersion, has the opposite sign to r²SCAN+rVV10.", "zero_point_term_to_add_eV": {"r²SCAN+rVV10": -0.01}}, {"quantity": "reverse barrier", "definition": "The energy of saddle 1 less that of the path's end. It's the largest such rise on the way back from the path's end. Each method takes its own largest such value, among the sound states that it calculated, so in RPBE it's from the path's end to saddle 2.", "eV": {"r²SCAN+rVV10": 1.75, "HSE06-D3(BJ)": 1.8, "rev-vdW-DF2": 1.52, "RPBE": 1.33, "ωB97M-V": 1.74}, "agreement": "The slab's 4 methods with dispersion span 0.28 eV, or 16% of r²SCAN+rVV10's value.", "zero_point_term_to_add_eV": {"r²SCAN+rVV10": -0.06}}, {"quantity": "largest rise", "definition": "Each method's own largest rise from one state to a later one, between the reactants and the products, among the states that it calculated. In r²SCAN+rVV10 it's from the adsorbed complex to saddle 1.", "eV": {"r²SCAN+rVV10": 0.49, "HSE06-D3(BJ)": 0.57, "rev-vdW-DF2": 0.42, "RPBE": 0.72, "ωB97M-V": 0.55}, "agreement": "The slab's 4 methods with dispersion span 0.15 eV, or 31% of r²SCAN+rVV10's value.", "zero_point_term_to_add_eV": {"r²SCAN+rVV10": -0.04}}, {"quantity": "adsorption energy", "definition": "The energy of the adsorbed complex less that of the reactants apart. It's negative where the gas binds. That state is a chemically bound adduct, with B96–O91 formed. The whole face wasn't searched.", "eV": {"r²SCAN+rVV10": -0.72, "HSE06-D3(BJ)": -0.86, "rev-vdW-DF2": -0.55, "RPBE": 0.47, "ωB97M-V": -0.82}, "agreement": "The slab's 4 methods with dispersion agree on the sign, and span 0.31 eV, or 43% of r²SCAN+rVV10's value. RPBE, without dispersion, has the opposite sign to r²SCAN+rVV10.", "zero_point_term_to_add_eV": {"r²SCAN+rVV10": 0.02}}, {"quantity": "reaction energy", "definition": "The energy of the path's end less that of the reactants apart. It's negative where the step releases energy. The product is the minimum in which this path ends, and may not be the lowest.", "eV": {"r²SCAN+rVV10": -1.98, "HSE06-D3(BJ)": -2.09, "rev-vdW-DF2": -1.65, "RPBE": -0.61, "ωB97M-V": -2.01}, "agreement": "The slab's 4 methods with dispersion agree on the sign, and span 0.44 eV, or 22% of r²SCAN+rVV10's value. RPBE, without dispersion, has the same sign as r²SCAN+rVV10.", "zero_point_term_to_add_eV": {"r²SCAN+rVV10": 0.05}}], "rate_constants": {"about": "log₁₀ of rates in s⁻¹ over one saddle at one site, by harmonic transition-state theory. Each takes its method's energies, and r²SCAN+rVV10's quantum vibrations of the atoms that the zero-point terms cover, with those under 50 cm⁻¹ raised to that. The spread is that of the methods with dispersion. It isn't the whole error, since tunnelling, other paths, anharmonic motion and the other atoms' entropy are left out. None is given where a barrier is too low for the theory, or from a molecule that the method binds by under 3kT. They haven't been checked against measurements, and aren't rates of growth or etching.", "tables": [{"of": "From the gas over saddle 1. It's for a free site and an ideal gas at 1 Torr, and holds while adsorbed molecules mostly desorb again. None is given where they would mostly fill the site. In RPBE another of the path's rises is larger, so there the step can be slower than this.", "rates": [{"celsius": 150, "log10_per_second": {"r²SCAN+rVV10": 2.9, "HSE06-D3(BJ)": 3.5, "rev-vdW-DF2": 1.7, "RPBE": -6.3, "ωB97M-V": 3.4}, "spread_in_decades": 1.8}, {"celsius": 250, "log10_per_second": {"r²SCAN+rVV10": 2.5, "HSE06-D3(BJ)": 3.0, "rev-vdW-DF2": 1.5, "RPBE": -4.9, "ωB97M-V": 3.0}, "spread_in_decades": 1.5}, {"celsius": 350, "log10_per_second": {"r²SCAN+rVV10": 2.3, "HSE06-D3(BJ)": 2.7, "rev-vdW-DF2": 1.5, "RPBE": -3.9, "ωB97M-V": 2.7}, "spread_in_decades": 1.2}]}, {"of": "From the adsorbed complex over saddle 1. The molecule can desorb instead, so this doesn't rank gases by how readily they react.", "rates": [{"celsius": 150, "log10_per_second": {"r²SCAN+rVV10": 7.6, "HSE06-D3(BJ)": 6.6, "rev-vdW-DF2": 8.4, "RPBE": null, "ωB97M-V": 6.9}, "spread_in_decades": 1.8}, {"celsius": 250, "log10_per_second": {"r²SCAN+rVV10": 8.7, "HSE06-D3(BJ)": 7.9, "rev-vdW-DF2": 9.4, "RPBE": null, "ωB97M-V": 8.1}, "spread_in_decades": 1.5}, {"celsius": 350, "log10_per_second": {"r²SCAN+rVV10": 9.4, "HSE06-D3(BJ)": 8.8, "rev-vdW-DF2": 10.0, "RPBE": null, "ωB97M-V": 9.0}, "spread_in_decades": 1.2}]}, {"of": "Backwards from the path's end over saddle 1. In RPBE another of the path's rises is larger, so there the step can be slower than this.", "rates": [{"celsius": 150, "log10_per_second": {"r²SCAN+rVV10": -7.5, "HSE06-D3(BJ)": -8.1, "rev-vdW-DF2": -4.7, "RPBE": -0.3, "ωB97M-V": -7.3}, "spread_in_decades": 3.4}, {"celsius": 250, "log10_per_second": {"r²SCAN+rVV10": -3.6, "HSE06-D3(BJ)": -4.1, "rev-vdW-DF2": -1.3, "RPBE": 2.3, "ωB97M-V": -3.4}, "spread_in_decades": 2.8}, {"celsius": 350, "log10_per_second": {"r²SCAN+rVV10": -0.9, "HSE06-D3(BJ)": -1.3, "rev-vdW-DF2": 1.0, "RPBE": 4.0, "ωB97M-V": -0.8}, "spread_in_decades": 2.3}]}]}, "states": {"about": "All of these are r²SCAN+rVV10's, unless a key names another method. An atom's number is its place in the cell, and a bonded neighbour is any atom within about 1.3 times the sum of the covalent radii, which at a saddle can be a mere contact. Energies count from the surface before the step, with any arriving gas far away. An imaginary wavenumber is from DFT's curvature along a direction that the optimiser's model gave, so its size is a lower limit. Stiff vibrations are the harmonic ones above 1300 cm⁻¹, of the atoms around the reacting bonds alone. A slab's gap and edges are those of the whole thin slab at its k-points, surface states and underside included, so they aren't the material's own. Where a molecule has no bound empty level, its LUMO is a state of its box. The dipole is the whole cell's, and is positive where its positive end is on top.", "in_order": [{"state": "the surface before the step", "is": "a minimum", "lengths_Å": {"O80–Si79": 1.67}, "stiff_vibrations_per_cm": [3892], "bonded_neighbours_Å": {"Si79": "O94 1.62, O70 1.62, O68 1.65, O80 1.67", "O80": "Si75 1.67, Si79 1.67"}, "bader_charges_e": {"Si79": 3.34, "O80": -1.67}, "gap_eV": {"r²SCAN+rVV10": 5.78, "HSE06-D3(BJ)": 6.88}, "band_edges_from_the_vacuum_eV": {"r²SCAN+rVV10": {"highest_filled": -7.85, "lowest_empty": -2.07}, "HSE06-D3(BJ)": {"highest_filled": -8.77, "lowest_empty": -1.89}}, "dipole_e_Å": -0.31}, {"state": "the arriving gas", "is": "a molecule of BBr₃", "lengths_Å": {"B96–Br97": 1.9}, "bonded_neighbours_Å": {"B96": "Br99 1.90, Br97 1.90, Br98 1.90", "Br97": "B96 1.90"}, "bader_charges_e": {"B96": 1.73, "Br97": -0.58}, "homo_lumo_gap_eV": {"r²SCAN+rVV10": 4.63, "HSE06-D3(BJ)": 5.41}}, {"state": "the adsorbed complex", "is": "a minimum off the path, the lowest that was found with the gas whole, which may lie at another site", "energy_eV": -0.72, "lengths_Å": {"B96–Br97": 2.0, "B96–O91": 1.59, "B96–H92": 2.12}, "stiff_vibrations_per_cm": [3877], "bonded_neighbours_Å": {"O91": "H92 0.97, B96 1.59, Si72 1.71", "H92": "O91 0.97", "B96": "O91 1.59, Br98 1.98, Br99 2.00, Br97 2.00", "Br97": "B96 2.00"}, "bader_charges_e": {"O91": -1.5, "H92": 0.65, "B96": 1.75, "Br97": -0.58, "sum over the atoms from the gas": 0.01}, "gap_eV": {"r²SCAN+rVV10": 4.34, "HSE06-D3(BJ)": 5.08}, "dipole_e_Å": -0.65, "other_bonds_since_the_reactants": "O91–B96 formed"}, {"state": "the path's start", "is": "a minimum", "energy_eV": -0.34, "lengths_Å": {"Br97–Si79": 3.81, "B96–O80": 2.82, "B96–Br97": 1.9, "O80–Si79": 1.68}}, {"state": "saddle 1", "is": "a saddle", "energy_eV": -0.23, "lengths_Å": {"Br97–Si79": 3.5, "B96–O80": 2.19, "B96–Br97": 1.93, "O80–Si79": 1.71}, "angles_deg": {"B96–Br97–Si79": 70, "O80–Si79–Br97": 64, "Br97–B96–O80": 100, "Si79–O80–B96": 119}, "imaginary_wavenumber_per_cm": 153, "stiff_vibrations_per_cm": [3806], "bonded_neighbours_Å": {"Si79": "O94 1.62, O70 1.62, O68 1.64, O80 1.71", "O80": "Si79 1.71, Si75 1.71", "B96": "Br99 1.92, Br97 1.93, Br98 1.94", "Br97": "B96 1.93"}, "bader_charges_e": {"Si79": 3.34, "O80": -1.64, "B96": 1.71, "Br97": -0.58, "sum over the atoms from the gas": -0.02}, "gap_eV": {"r²SCAN+rVV10": 5.2, "HSE06-D3(BJ)": 5.99}, "dipole_e_Å": -0.28}, {"state": "intermediate 1", "is": "a minimum", "energy_eV": -0.59, "lengths_Å": {"Br97–Si79": 3.3, "B96–O80": 1.53, "B96–Br97": 1.99, "O80–Si79": 1.79}, "bonded_neighbours_Å": {"Si79": "O70 1.60, O94 1.60, O68 1.63, O80 1.79", "O80": "B96 1.53, Si79 1.79, Si75 1.82", "B96": "O80 1.53, Br97 1.99, Br99 2.00, Br98 2.03", "Br97": "B96 1.99"}, "bader_charges_e": {"Si79": 3.33, "O80": -1.7, "B96": 1.76, "Br97": -0.59, "sum over the atoms from the gas": 0.05}, "gap_eV": {"r²SCAN+rVV10": 4.64, "HSE06-D3(BJ)": 5.4}, "dipole_e_Å": -0.74}, {"state": "saddle 2", "is": "a saddle", "energy_eV": -0.3, "lengths_Å": {"Br97–Si79": 2.68, "B96–O80": 1.47, "B96–Br97": 2.07, "O80–Si79": 2.05}, "angles_deg": {"B96–Br97–Si79": 75, "O80–Si79–Br97": 68, "Br97–B96–O80": 98, "Si79–O80–B96": 112}, "imaginary_wavenumber_per_cm": 92, "stiff_vibrations_per_cm": [3650], "bonded_neighbours_Å": {"Si79": "O94 1.60, O70 1.61, O68 1.64, O80 2.05, Br97 2.68", "O80": "B96 1.47, Si75 1.70, Si79 2.05", "B96": "O80 1.47, Br99 1.98, Br98 2.01, Br97 2.07", "Br97": "B96 2.07, Si79 2.68"}, "bader_charges_e": {"Si79": 3.22, "O80": -1.69, "B96": 1.81, "Br97": -0.54, "sum over the atoms from the gas": 0.12}, "gap_eV": {"r²SCAN+rVV10": 4.34, "HSE06-D3(BJ)": 5.11}, "dipole_e_Å": -0.77}, {"state": "the path's end", "is": "a minimum", "energy_eV": -1.98, "lengths_Å": {"Br97–Si79": 2.25, "B96–O80": 1.32, "B96–Br97": 3.34, "O80–Si79": 3.43}, "stiff_vibrations_per_cm": [1411, 3759], "bonded_neighbours_Å": {"Si79": "O70 1.60, O94 1.61, O68 1.63, Br97 2.25", "O80": "B96 1.32, Si75 1.64", "B96": "O80 1.32, Br99 1.92, Br98 1.93", "Br97": "Si79 2.25"}, "bader_charges_e": {"Si79": 3.23, "O80": -1.66, "B96": 2.01, "Br97": -0.72, "sum over the atoms from the gas": 0.1}, "gap_eV": {"r²SCAN+rVV10": 5.55, "HSE06-D3(BJ)": 6.33}, "dipole_e_Å": -0.49}]}, "structures": {"about": "Positions in Å of the reacting groups and the atoms that hold them, with the vacuum along +z. The minima and saddles are r²SCAN+rVV10's. The slab is periodic in its plane, so two bonded atoms may be printed a cell apart.", "the path's start": "O68 11.75 6.09 13.35; O70 9.80 6.14 15.09; Si75 13.25 8.59 14.41; Si79 11.40 6.34 14.94; O80 12.12 7.79 15.36; O94 12.10 5.21 15.87; B96 11.94 8.67 18.03; Br97 10.28 7.78 18.28; Br98 13.58 7.76 18.42; Br99 11.98 10.49 17.49", "saddle 1": "O68 11.74 6.12 13.35; O70 9.83 6.06 15.10; Si75 13.26 8.59 14.42; Si79 11.42 6.30 14.94; O80 12.12 7.78 15.40; O94 12.19 5.17 15.81; B96 12.12 8.37 17.51; Br97 10.51 7.50 18.10; Br98 13.81 7.53 17.95; Br99 12.09 10.28 17.25", "saddle 2": "O68 11.78 6.26 13.51; O70 9.81 5.61 14.91; Si75 13.38 8.66 14.43; Si79 11.30 6.19 15.08; O80 12.38 7.87 15.55; O94 12.22 5.18 15.92; B96 12.13 8.31 16.93; Br97 10.23 7.54 17.14; Br98 13.40 7.38 18.18; Br99 12.16 10.28 17.13", "the path's end": "O68 11.55 6.11 13.28; O70 9.52 5.17 14.82; Si75 13.42 8.77 14.62; Si79 10.79 6.14 14.72; O80 12.90 8.45 16.14; O94 11.90 5.76 15.82; B96 12.33 9.03 17.18; Br97 9.89 8.17 15.08; Br98 11.75 7.90 18.64; Br99 12.07 10.93 17.32"}, "notes_on_the_results": {"doubts": ["In the adsorbed complex, from which the barrier counts, the gas is bonded to O91 and not to the reacting site. In r²SCAN+rVV10 0.37 eV of that value is its move from there to the path's start."]}, "run_times": ["search for a molecule's low forms with the learned potential OrbMol-v2 (4 atoms): 11 s on 8 vCPUs (AMD EPYC).", "search for the step's paths with the learned potential PET-MAD and D3(BJ) (99 atoms): 6,512 s on 16 vCPUs (AMD EPYC).", "r²SCAN+rVV10 relaxation, with the learned potential PET-MAD choosing the steps, 12 runs (95 to 99 atoms): 42 to 392 s each on 16 vCPUs (AMD EPYC, AMD EPYC 9755, Intel Xeon).", "r²SCAN+rVV10 single point, with a search for lower electronic states, 17 runs (95 to 99 atoms): 52 to 211 s each on 16 vCPUs (AMD EPYC, AMD EPYC 9755, Intel Xeon).", "r²SCAN+rVV10 relaxation of a molecule in the DFT code, with the learned potential PET-MAD choosing the steps (4 atoms): 33 s on 8 vCPUs (AMD EPYC).", "r²SCAN+rVV10 single point of a molecule in the DFT code, with a search for lower electronic states (4 atoms): 36 s on 8 vCPUs (AMD EPYC).", "r²SCAN+rVV10 search for saddles and their ends in the DFT code, with the learned potential PET-MAD choosing the steps, 2 runs (99 atoms): 368 to 442 s each on 16 vCPUs (Intel Xeon).", "search for the lowest product with the learned potential PET-MAD and D3(BJ) (99 atoms): 662 s on 16 vCPUs (AMD EPYC).", "rev-vdW-DF2 single point of a molecule in the DFT code, with a search for lower electronic states (4 atoms): 14 s on 8 vCPUs (AMD EPYC).", "RPBE single point of a molecule in the DFT code, with a search for lower electronic states (4 atoms): 9 s on 8 vCPUs (AMD EPYC).", "HSE06-D3(BJ) single point of a molecule in the DFT code, with a search for lower electronic states (4 atoms): 16 s on 8 vCPUs (AMD EPYC).", "ωB97M-V single point of a molecule in the DFT code, with a search for lower electronic states (4 atoms): 49 s on 8 vCPUs (AMD EPYC).", "rev-vdW-DF2 single point, with a search for lower electronic states, 2 runs (95 to 99 atoms): 52 to 76 s each on 16 vCPUs (AMD EPYC 9755, Intel Xeon).", "RPBE single point, with a search for lower electronic states, 2 runs (95 to 99 atoms): 35 to 54 s each on 16 vCPUs (AMD EPYC 9755, Intel Xeon).", "HSE06-D3(BJ) single point, with a search for lower electronic states (95 atoms): 16 s on one H200.", "ωB97M-V single point, with a search for lower electronic states (95 atoms): 21 s on one H200.", "rev-vdW-DF2 single points on 5 structures in the DFT code, with a search for lower electronic states (99 atoms): 219 s on 16 vCPUs (Intel Xeon 6975P-C).", "RPBE single points on 5 structures in the DFT code, with a search for lower electronic states (99 atoms): 146 s on 16 vCPUs (Intel Xeon).", "HSE06-D3(BJ) single points on 5 structures in the DFT code, with a search for lower electronic states (99 atoms): 62 s on one H100.", "ωB97M-V single points on 5 structures in the DFT code, with a search for lower electronic states (99 atoms): 148 s on one H100.", "r²SCAN+rVV10 force constants by finite differences in the DFT code, 7 runs (95 to 99 atoms): 378 to 1,064 s each on 16 vCPUs (AMD EPYC, AMD EPYC 9755, Intel Xeon).", "r²SCAN+rVV10 force constants by finite differences in the DFT code (4 atoms): 62 s on 8 vCPUs (AMD EPYC).", "HSE06-D3(BJ) single point, with a search for lower electronic states (99 atoms): 23 s on one H100.", "ωB97M-V single point, with a search for lower electronic states (99 atoms): 33 s on one H100."]}